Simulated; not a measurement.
{"material": "monolayer ZrSe₃ on Nb₂CS₂", "family": "contacts to monolayer semiconductors", "design": {"channel": "ZrSe3", "contact": "Nb2CS2", "face": null}, "system": "monolayer ZrSe₃ on Nb₂CS₂", "channel": "ZrSe₃", "contact": "Nb₂CS₂", "contact_structure": "sulfur-ended MXene", "contact_face": "(0001)", "method": "One unstrained sheet on a slab of the contact, relaxed in r²SCAN+rVV10 by our DFT code, with 0.1 eV of Gaussian smearing, from a structure that the learned potential PET-MAD had chosen and relaxed. The free sheet's HSE06 band edges, with spin–orbit shifts from r²SCAN in VASP, are placed by the electrostatic potential at the sheet's innermost atoms. The values are the cells' weighted mean.", "check_against_measurements": {"summary": "Against published spectra of 18 monolayers on clean conductors (such as those of Bruix et al.), hole barriers were 0.20 eV off (root mean square, and 0.64 at worst), and the change from one channel to another 0.13 eV off, while three monolayer transistors' electron barriers (Xing et al. and Liu et al.) were 0.16 to 0.63 eV under the calculated ones. The change from one contact to another is much less sure: in those spectra it was 0.23 eV off, no better than predicting no change (0.20), and in devices, mostly of thicker flakes that were calculated as one sheet, it was 0.34 eV off against 0.42, a gain that rests on one laboratory's series, with only 5 of 14 large calculated changes measured at half their size or more. One more measured contact gave no result, as its relaxation didn't settle. A later comparison, with one spectrum each of MoSSe, WSSe, PtTe₂, phosphorene, arsenene and PbI₂ (such as that of Sakano et al.), was worse: their hole barriers were 0.38 eV off (0.73 for phosphorene), and a change of channel 0.41 eV, against 0.73 for predicting none. Beyond those, only the dichalcogenides of Mo and W, PtSe₂, InSe and GaSe were compared. The other properties, the metallic compounds and most of the other contacts weren't.", "properties": {"electron barrier": {"bar": "missed, with an error of 0.23 eV in a change of contact in spectra, against 0.20 for predicting no change, though it met the bar in devices and, over all the spectra, for a change of channel", "least_change_taken_as_resolved": "0.45 eV"}, "hole barrier": {"bar": "missed, with an error of 0.23 eV in a change of contact in spectra, against 0.20 for predicting no change, though it met the bar in devices and, over all the spectra, for a change of channel", "least_change_taken_as_resolved": "0.45 eV"}}, "failed": {"a barrier's change between two contacts, against spectra": "an error in a change of 0.23 eV, against a bar of 0.40 and 0.20 for predicting no change, though it beat that against devices"}}, "limits": "This is an ideal, clean and static contact to an undoped sheet, unlike a metal that is evaporated straight onto one. The free sheet's edges are moved rigidly, which leaves out the contact's screening of the gap and the mixing of their states. Barriers read from transistors can be far lower. Only pure Fe, Co and Ni have spin, and no charge density wave is looked for, though a contact's free top layer can relax into one. The sheet can shift one thin slab's work function by up to about 0.3 eV.", "definitions": "The electron barrier is the sheet's conduction edge less the Fermi level, and the hole barrier the Fermi level less its valence edge. The spacing is between the two facing planes of atoms. The work of separation parts the two without letting either relax.", "free_sheet": {"structure": "ZrSe₃ type", "lattice_A": [3.761, 5.448], "ionisation_energy_eV": 5.752, "electron_affinity_eV": 4.528}, "values": {"electron_barrier_eV": 0.876, "hole_barrier_eV": 0.348, "work_function_of_slab_underside_eV": 5.612, "vacuum_level_change_on_adding_sheet_eV": -0.199, "rigid_work_of_separation_J_per_m2": 0.33, "spacing_between_outer_planes_A": 3.323}, "cells": [{"contact_thickness": "2 layers", "contact_strains": [-0.0407, -0.0441], "area_A2": 102.46, "weight": 1, "values": {"electron_barrier_eV": 0.876, "hole_barrier_eV": 0.348, "work_function_of_slab_underside_eV": 5.612, "vacuum_level_change_on_adding_sheet_eV": -0.199, "rigid_work_of_separation_J_per_m2": 0.33, "spacing_between_outer_planes_A": 3.323}, "largest_force_eV_per_A": 0.035, "structure_from_learned_potential": {"cell_A": [[0.0, 5.448, 0.0], [-18.805, 0.0, 0.0], [0.0, 0.0, 38.758]], "symbols": ["Zr", "Zr", "Se", "Se", "Se", "Se", "Se", "Se", "Zr", "Zr", "Se", "Se", "Se", "Se", "Se", "Se", "Zr", "Zr", "Se", "Se", "Se", "Se", "Se", "Se", "Zr", "Zr", "Se", "Se", "Se", "Se", "Se", "Se", "Zr", "Zr", "Se", "Se", "Se", "Se", "Se", "Se", "S", "S", "S", "S", "S", "S", "S", "S", "S", "S", "S", "S", "Nb", "Nb", "Nb", "Nb", "Nb", "Nb", "Nb", "Nb", "Nb", "Nb", "Nb", "Nb", "C", "C", "C", "C", "C", "C", "C", "C", "C", "C", "C", "C", "Nb", "Nb", "Nb", "Nb", "Nb", "Nb", "Nb", "Nb", "Nb", "Nb", "Nb", "Nb", "S", "S", "S", "S", "S", "S", "S", "S", "S", "S", "S", "S", "S", "S", "S", "S", "S", "S", "S", "S", "S", "S", "S", "S", "Nb", "Nb", "Nb", "Nb", "Nb", "Nb", "Nb", "Nb", "Nb", "Nb", "Nb", "Nb", "C", "C", "C", "C", "C", "C", "C", "C", "C", "C", "C", "C", "Nb", "Nb", "Nb", "Nb", "Nb", "Nb", "Nb", "Nb", "Nb", "Nb", "Nb", "Nb", "S", "S", "S", "S", "S", "S", "S", "S", "S", "S", "S", "S"], "positions_A": [[-28.765, 2.681, 30.102], [-26.888, 5.405, 27.13], [-28.754, 4.237, 25.487], [-26.884, 3.841, 31.753], [-28.785, 6.576, 25.498], [-26.883, 6.947, 31.724], [-28.765, 5.403, 29.113], [-26.884, 8.13, 28.112], [-25.003, 2.681, 30.1], [-23.122, 5.406, 27.13], [-24.991, 4.241, 25.487], [-23.124, 3.84, 31.753], [-25.015, 6.581, 25.508], [-23.122, 6.946, 31.724], [-25.003, 5.403, 29.111], [-23.12, 8.131, 28.112], [-21.241, 2.68, 30.102], [-19.362, 5.404, 27.132], [-21.23, 4.24, 25.483], [-19.363, 3.84, 31.755], [-21.246, 6.579, 25.499], [-19.361, 6.946, 31.726], [-21.241, 5.403, 29.113], [-19.358, 8.13, 28.114], [-17.48, 2.68, 30.104], [-15.603, 5.404, 27.133], [-17.471, 4.238, 25.488], [-15.602, 3.84, 31.758], [-17.49, 6.576, 25.497], [-15.6, 6.946, 31.727], [-17.48, 5.403, 29.115], [-15.599, 8.13, 28.115], [-13.72, 2.681, 30.104], [-11.844, 5.404, 27.132], [-13.709, 4.238, 25.487], [-11.84, 3.84, 31.756], [-13.736, 6.576, 25.498], [-11.838, 6.946, 31.726], [-13.72, 5.403, 29.115], [-11.84, 8.13, 28.114], [-1.566, 2.732, 22.041], [-0.008, 0.008, 22.044], [-4.7, 2.733, 22.046], [-3.142, 0.008, 22.03], [-7.838, 2.734, 22.046], [-6.27, 0.008, 22.02], [-10.973, 2.733, 22.042], [-9.397, 0.008, 22.026], [-14.105, 2.732, 22.035], [-12.53, 0.008, 22.041], [-17.239, 2.732, 22.035], [-15.671, 0.008, 22.046], [-1.567, 4.544, 20.35], [-18.806, 1.819, 20.351], [-4.701, 4.542, 20.343], [-3.135, 1.822, 20.351], [-7.835, 4.542, 20.342], [-6.268, 1.824, 20.352], [-10.97, 4.544, 20.348], [-9.402, 1.823, 20.351], [-14.104, 4.547, 20.354], [-12.536, 1.82, 20.35], [-17.238, 4.547, 20.356], [-15.671, 1.819, 20.35], [-3.133, 3.636, 19.111], [-1.568, 0.912, 19.114], [-6.268, 3.636, 19.109], [-4.702, 0.913, 19.113], [-9.404, 3.636, 19.11], [-7.836, 0.913, 19.113], [-12.539, 3.637, 19.114], [-10.97, 0.912, 19.114], [-15.672, 3.637, 19.117], [-14.104, 0.912, 19.115], [-18.804, 3.636, 19.115], [-17.239, 0.911, 19.115], [-1.565, 2.726, 17.879], [0.002, 0.003, 17.88], [-4.7, 2.727, 17.878], [-3.132, 0.002, 17.878], [-7.835, 2.727, 17.877], [-6.267, 0.003, 17.878], [-10.97, 2.727, 17.879], [-9.402, 0.003, 17.878], [-14.104, 2.727, 17.88], [-12.537, 0.003, 17.879], [-17.237, 2.727, 17.88], [-15.67, 0.003, 17.88], [-1.567, 4.54, 16.195], [-18.805, 1.816, 16.195], [-4.701, 4.54, 16.195], [-3.134, 1.816, 16.195], [-7.836, 4.54, 16.195], [-6.268, 1.816, 16.195], [-10.97, 4.54, 16.195], [-9.403, 1.816, 16.195], [-14.104, 4.54, 16.195], [-12.537, 1.816, 16.195], [-17.238, 4.54, 16.195], [-15.671, 1.816, 16.195], [-1.567, 2.724, 12.854], [0.0, 0.0, 12.854], [-4.701, 2.724, 12.854], [-3.134, 0.0, 12.854], [-7.836, 2.724, 12.854], [-6.268, 0.0, 12.854], [-10.97, 2.724, 12.854], [-9.403, 0.0, 12.854], [-14.104, 2.724, 12.854], [-12.537, 0.0, 12.854], [-17.238, 2.724, 12.854], [-15.671, 0.0, 12.854], [-1.567, 4.54, 11.168], [-18.805, 1.816, 11.168], [-4.701, 4.54, 11.168], [-3.134, 1.816, 11.168], [-7.836, 4.54, 11.168], [-6.268, 1.816, 11.168], [-10.97, 4.54, 11.168], [-9.403, 1.816, 11.168], [-14.104, 4.54, 11.168], [-12.537, 1.816, 11.168], [-17.238, 4.54, 11.168], [-15.671, 1.816, 11.168], [-3.134, 3.632, 9.929], [-1.567, 0.908, 9.929], [-6.268, 3.632, 9.929], [-4.701, 0.908, 9.929], [-9.403, 3.632, 9.929], [-7.836, 0.908, 9.929], [-12.537, 3.632, 9.929], [-10.97, 0.908, 9.929], [-15.671, 3.632, 9.929], [-14.104, 0.908, 9.929], [-18.805, 3.632, 9.929], [-17.238, 0.908, 9.929], [-1.567, 2.724, 8.694], [0.0, 0.0, 8.694], [-4.701, 2.724, 8.694], [-3.134, 0.0, 8.694], [-7.836, 2.724, 8.694], [-6.268, 0.0, 8.694], [-10.97, 2.724, 8.694], [-9.403, 0.0, 8.694], [-14.104, 2.724, 8.694], [-12.537, 0.0, 8.694], [-17.238, 2.724, 8.694], [-15.671, 0.0, 8.694], [-1.567, 4.54, 7.0], [-18.805, 1.816, 7.0], [-4.701, 4.54, 7.0], [-3.134, 1.816, 7.0], [-7.836, 4.54, 7.0], [-6.268, 1.816, 7.0], [-10.97, 4.54, 7.0], [-9.403, 1.816, 7.0], [-14.104, 4.54, 7.0], [-12.537, 1.816, 7.0], [-17.238, 4.54, 7.0], [-15.671, 1.816, 7.0]]}, "structure_after_dft": {"cell_A": [[0.0, 5.448, 0.0], [-18.805, 0.0, 0.0], [0.0, 0.0, 38.758]], "symbols": ["Zr", "Zr", "Se", "Se", "Se", "Se", "Se", "Se", "Zr", "Zr", "Se", "Se", "Se", "Se", "Se", "Se", "Zr", "Zr", "Se", "Se", "Se", "Se", "Se", "Se", "Zr", "Zr", "Se", "Se", "Se", "Se", "Se", "Se", "Zr", "Zr", "Se", "Se", "Se", "Se", "Se", "Se", "S", "S", "S", "S", "S", "S", "S", "S", "S", "S", "S", "S", "Nb", "Nb", "Nb", "Nb", "Nb", "Nb", "Nb", "Nb", "Nb", "Nb", "Nb", "Nb", "C", "C", "C", "C", "C", "C", "C", "C", "C", "C", "C", "C", "Nb", "Nb", "Nb", "Nb", "Nb", "Nb", "Nb", "Nb", "Nb", "Nb", "Nb", "Nb", "S", "S", "S", "S", "S", "S", "S", "S", "S", "S", "S", "S", "S", "S", "S", "S", "S", "S", "S", "S", "S", "S", "S", "S", "Nb", "Nb", "Nb", "Nb", "Nb", "Nb", "Nb", "Nb", "Nb", "Nb", "Nb", "Nb", "C", "C", "C", "C", "C", "C", "C", "C", "C", "C", "C", "C", "Nb", "Nb", "Nb", "Nb", "Nb", "Nb", "Nb", "Nb", "Nb", "Nb", "Nb", "Nb", "S", "S", "S", "S", "S", "S", "S", "S", "S", "S", "S", "S"], "positions_A": [[-28.763, 2.703, 29.832], [-26.884, 5.429, 26.888], [-28.763, 4.255, 25.257], [-26.882, 3.878, 31.462], [-28.766, 6.604, 25.257], [-26.882, 6.977, 31.465], [-28.764, 5.428, 28.872], [-26.882, 8.152, 27.848], [-25.001, 2.702, 29.832], [-23.121, 5.43, 26.887], [-25.001, 4.256, 25.256], [-23.121, 3.878, 31.462], [-25.004, 6.606, 25.262], [-23.12, 6.977, 31.465], [-25.002, 5.428, 28.872], [-23.12, 8.152, 27.848], [-21.24, 2.703, 29.832], [-19.359, 5.43, 26.886], [-21.238, 4.256, 25.256], [-19.36, 3.879, 31.462], [-21.242, 6.605, 25.256], [-19.358, 6.978, 31.465], [-21.24, 5.428, 28.871], [-19.359, 8.153, 27.847], [-17.479, 2.704, 29.831], [-15.6, 5.43, 26.886], [-17.478, 4.256, 25.255], [-15.599, 3.879, 31.461], [-17.481, 6.603, 25.25], [-15.599, 6.978, 31.465], [-17.48, 5.43, 28.87], [-15.599, 8.153, 27.846], [-13.718, 2.704, 29.831], [-11.84, 5.43, 26.887], [-13.717, 4.255, 25.255], [-11.838, 3.878, 31.462], [-13.721, 6.603, 25.251], [-11.838, 6.978, 31.465], [-13.72, 5.429, 28.871], [-11.839, 8.153, 27.847], [-1.565, 2.73, 21.934], [-0.005, 0.006, 21.938], [-4.7, 2.73, 21.94], [-3.14, 0.006, 21.926], [-7.836, 2.73, 21.941], [-6.269, 0.006, 21.919], [-10.972, 2.73, 21.935], [-9.397, 0.006, 21.924], [-14.105, 2.73, 21.928], [-12.531, 0.006, 21.935], [-17.237, 2.73, 21.928], [-15.67, 0.005, 21.942], [-1.569, 4.544, 20.248], [-18.806, 1.819, 20.248], [-4.702, 4.541, 20.245], [-3.135, 1.823, 20.248], [-7.835, 4.541, 20.244], [-6.268, 1.825, 20.248], [-10.968, 4.544, 20.247], [-9.402, 1.824, 20.248], [-14.103, 4.547, 20.25], [-12.537, 1.82, 20.248], [-17.239, 4.547, 20.251], [-15.671, 1.818, 20.248], [-3.134, 3.635, 19.021], [-1.568, 0.911, 19.023], [-6.268, 3.635, 19.02], [-4.702, 0.912, 19.022], [-9.403, 3.635, 19.021], [-7.835, 0.912, 19.022], [-12.537, 3.636, 19.023], [-10.969, 0.911, 19.023], [-15.671, 3.636, 19.025], [-14.104, 0.911, 19.023], [-18.805, 3.636, 19.024], [-17.238, 0.911, 19.023], [-1.567, 2.726, 17.797], [0.001, 0.002, 17.797], [-4.701, 2.727, 17.795], [-3.133, 0.001, 17.796], [-7.835, 2.727, 17.795], [-6.268, -0.0, 17.796], [-10.969, 2.726, 17.796], [-9.403, 0.0, 17.796], [-14.104, 2.725, 17.798], [-12.538, 0.002, 17.797], [-17.238, 2.725, 17.798], [-15.671, 0.002, 17.797], [-1.567, 4.54, 16.111], [-18.805, 1.816, 16.111], [-4.701, 4.54, 16.111], [-3.134, 1.816, 16.111], [-7.836, 4.54, 16.111], [-6.268, 1.816, 16.111], [-10.97, 4.54, 16.111], [-9.403, 1.816, 16.111], [-14.104, 4.54, 16.111], [-12.537, 1.816, 16.111], [-17.238, 4.54, 16.111], [-15.671, 1.816, 16.111], [-1.567, 2.724, 13.105], [0.0, 0.0, 13.105], [-4.701, 2.724, 13.105], [-3.134, 0.0, 13.105], [-7.836, 2.724, 13.105], [-6.268, 0.0, 13.105], [-10.97, 2.724, 13.105], [-9.403, 0.0, 13.105], [-14.104, 2.724, 13.105], [-12.537, 0.0, 13.105], [-17.238, 2.724, 13.105], [-15.671, 0.0, 13.105], [-1.567, 4.54, 11.42], [-18.805, 1.816, 11.42], [-4.701, 4.54, 11.42], [-3.134, 1.816, 11.42], [-7.836, 4.54, 11.42], [-6.268, 1.816, 11.42], [-10.97, 4.54, 11.42], [-9.403, 1.816, 11.42], [-14.104, 4.54, 11.42], [-12.537, 1.816, 11.42], [-17.238, 4.54, 11.42], [-15.671, 1.816, 11.42], [-3.134, 3.632, 10.194], [-1.567, 0.908, 10.194], [-6.268, 3.632, 10.194], [-4.701, 0.908, 10.194], [-9.403, 3.632, 10.194], [-7.836, 0.908, 10.194], [-12.537, 3.632, 10.194], [-10.97, 0.908, 10.194], [-15.671, 3.632, 10.194], [-14.104, 0.908, 10.194], [-18.805, 3.632, 10.194], [-17.238, 0.908, 10.194], [-1.567, 2.724, 8.97], [0.0, 0.0, 8.97], [-4.701, 2.724, 8.97], [-3.134, 0.0, 8.97], [-7.836, 2.724, 8.97], [-6.268, 0.0, 8.97], [-10.97, 2.724, 8.97], [-9.403, 0.0, 8.97], [-14.104, 2.724, 8.97], [-12.537, 0.0, 8.97], [-17.238, 2.724, 8.97], [-15.671, 0.0, 8.97], [-1.567, 4.54, 7.284], [-18.805, 1.816, 7.284], [-4.701, 4.54, 7.284], [-3.134, 1.816, 7.284], [-7.836, 4.54, 7.284], [-6.268, 1.816, 7.284], [-10.97, 4.54, 7.284], [-9.403, 1.816, 7.284], [-14.104, 4.54, 7.284], [-12.537, 1.816, 7.284], [-17.238, 4.54, 7.284], [-15.671, 1.816, 7.284]]}}], "run_times": ["starting structure from the learned potential PET-MAD (160 atoms): 120 s on 16 vCPUs (AMD EPYC).", "r²SCAN+rVV10 relaxation in our DFT code (160 atoms): 838 s on 60 vCPUs (AMD EPYC).", "r²SCAN+rVV10 single point in our DFT code (160 atoms): 288 s on 60 vCPUs (Intel Xeon).", "r²SCAN+rVV10 single points on the whole and its two parts in our DFT code (160 atoms): 241 s on 60 vCPUs (AMD EPYC)."]}